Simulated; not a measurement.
{"formula": "LaMg5Ga3", "space_group": "Cmcm", "property": "plasma frequency and Fermi velocity", "method": {"name": "r²SCAN", "program": "The DFT code and BoltzTraP2 26.3.1", "known_error": "In our tests on 28 metals, its plasma frequencies missed the measured ones by 13% in the median and were mostly too high, most of all in the magnets Fe and FeSn, at 1.7 and 2.6 times the measured."}, "notes": ["BoltzTraP2 interpolated the bands from 648 irreducible k-points. The sums over the Fermi surface are at 300 K, without spin–orbit coupling. The plasma frequency is Drude's, unscreened. All electrons are taken to have one mean free path λ, which isn't calculated. Correlations that make electrons heavier are left out."], "values": {"plasma_frequency_eV": 3.38, "rms_fermi_velocity_1e5_m_per_s": 5.22, "resistivity_times_mean_free_path_1e-16_ohm_m2": 24.1, "lowest_plasma_frequency_eV": 2.83, "highest_plasma_frequency_eV": 4.25, "resistivity_times_mean_free_path_along_best_axis_1e-16_ohm_m2": 16.2, "resistivity_times_mean_free_path_along_worst_axis_1e-16_ohm_m2": 32.1}, "structure": {"cell": {"a": 4.34, "b": 14.275, "c": 13.12}, "sites": [["La", "4c", 0, 0.1606, 0.25], ["Mg", "4a", 0, 0, 0], ["Mg", "8f", 0, 0.1966, 0.5539], ["Mg", "8f", 0, 0.4352, 0.1421], ["Ga", "4c", 0, 0.866, 0.25], ["Ga", "8f", 0, 0.3846, 0.5681]], "relaxed_in": "r²SCAN", "starting_structure": "a calculated one from the Alexandria database"}, "ground_state": {"method": "r²SCAN", "program": "dft", "energy_above_hull_meV_per_atom": 93, "magnetic_order": "none"}, "notes_on_the_results": {"notes": ["The plasma frequency is 4.25 eV along a, 2.87 along b and 2.83 along c, with a root mean square of 3.38. On their own k-mesh, these sums have 0.36 states per eV and atom at the Fermi level.", "The resistivity times λ is 16.2 × 10⁻¹⁶ Ω m² along a, 31.7 along c and 32.1 along b, with a harmonic mean of 24.1."]}, "run_times": {"this_property": ["r²SCAN single point with band energies, 7 runs (18 atoms, 108 k-points): from 6 s (bands at 50 k-points) to 2.1 min (bands at 648 k-points) on 16 vCPUs, summing to 5.4 min.", "BoltzTraP2, band interpolation and Boltzmann transport, 4 runs (18 atoms, 10 bands): from 3 s (50 irreducible k-points) to 7 s (648 irreducible k-points) on 4 vCPUs (Intel Xeon), summing to 17 s.", "Together these used 88 vCPU-minutes."]}}